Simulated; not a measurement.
{"formula": "Bi2SnSe4", "space_group": "R-3m", "property": "Seebeck coefficient against doping and temperature", "of": {"carriers": "holes"}, "method": {"name": "Boltzmann equation at a constant relaxation time, on r²SCAN's bands with spin–orbit coupling and without rVV10", "program": "The DFT code and BoltzTraP2 26.3.1", "known_error": "In our tests on six undoped semimetals at 300 K, it had the wrong sign in four, and missed the measured coefficients by 9 to 177 μV/K. In later tests with the DFT code on ScAs and WSi₂, whose bands overlap by over 1 eV, it had the right signs, and missed their small coefficients by up to 7 μV/K. In our tests on 18 doped crystals with gaps under 1 eV in r²SCAN, it missed 76 measured coefficients by 24 μV/K in the median, and nine in ten by under 100. Our checks add no k-points between the lines that a note describes, so a value can occasionally be off by several times what they show, above all where many bands cross near an edge, as in a supercell."}, "notes": ["Each mass is that of one parabolic band with as many holes and the same conductivity or Seebeck coefficient. Those are of the holes alone, and count the undoped crystal's own among them.", "The values without an axis are for grains of all orientations side by side.", "While one sign of carrier conducts, the coefficient depends on how the relaxation time changes with energy, and not on its length. The second set of values has scattering in proportion to the density of states, which in doped crystals missed measurements by more, nearly always falling short, and sometimes had the wrong sign.", "The highest power factor is sought among the dopings of 10¹⁷ to 10²¹ per cm³ that give the coefficient the carriers' own sign, and leave the Fermi level within 0.5 eV of the gap.", "Doping only moves the Fermi level in the static crystal's bands, which is crude at 10²¹ per cm³. Phonon drag and polarons are left out, and whether the crystal can be so doped or so heated isn't calculated.", "The remaining notes are on the crystal's structure and ground state.", "The ground state's two gaps alone don't show whether spin–orbit coupling has inverted the bands.", "Without spin–orbit coupling, the gap in r²SCAN+rVV10 of a compound of Pb, Bi or Po can be far wider than the real one, as it is in PbTe and Bi₂Te₃.", "With spin–orbit coupling a gap in r²SCAN+rVV10 is usually too narrow, unless the bands are inverted, so it needn't be nearer the real one than the gap without."], "caution": "Some of these results are doubtful; see the notes after them.", "values": {"net_doping_per_cm3": [1e+18, 1e+19, 1e+20, 1e+21], "seebeck_coefficient_microvolt_per_K": {"300 K": [162, 344, 192, 84], "600 K": [65, 157, 282, 132], "900 K": [60, 83, 226, 157]}, "seebeck_coefficient_with_scattering_by_density_of_states_microvolt_per_K": {"300 K": [-182, 7, 87, 7], "600 K": [-84, -98, -40, 40], "900 K": [-57, -61, -78, 28]}, "seebeck_coefficient_by_axis_microvolt_per_K": {"a": {"300 K": [80, 341, 198, 89], "600 K": [1, 90, 279, 135], "900 K": [2, 23, 187, 158]}, "c": {"300 K": [360, 348, 184, 77], "600 K": [310, 344, 286, 126], "900 K": [310, 316, 307, 154]}}, "conductivity_over_relaxation_time_1e18_per_ohm_m_s": {"300 K": [0.23, 0.85, 7.7, 56], "600 K": [1.7, 1.8, 5.9, 45], "900 K": [4.2, 4.3, 6.1, 36]}, "conductivity_over_relaxation_time_by_axis_1e18_per_ohm_m_s": {"a": {"300 K": [0.25, 0.75, 6.8, 53], "600 K": [2.0, 2.0, 5.5, 43], "900 K": [5.2, 5.1, 6.2, 34]}, "c": {"300 K": [0.21, 1.1, 9.6, 62], "600 K": [1.1, 1.4, 6.8, 50], "900 K": [2.4, 2.6, 5.8, 40]}}, "undoped_seebeck_coefficient_microvolt_per_K": {"300 K": 9, "600 K": 54, "900 K": 58}, "undoped_seebeck_coefficient_with_scattering_by_density_of_states_microvolt_per_K": {"300 K": -162, "600 K": -82, "900 K": -57}, "undoped_seebeck_coefficient_by_axis_microvolt_per_K": {"a": {"300 K": -61, "600 K": -9, "900 K": 0}, "c": {"300 K": 249, "600 K": 304, "900 K": 309}}, "undoped_conductivity_over_relaxation_time_1e18_per_ohm_m_s": {"300 K": 0.24, "600 K": 1.7, "900 K": 4.2}, "undoped_conductivity_over_relaxation_time_by_axis_1e18_per_ohm_m_s": {"a": {"300 K": 0.28, "600 K": 2.1, "900 K": 5.2}, "c": {"300 K": 0.16, "600 K": 1.0, "900 K": 2.4}}, "undoped_carriers_of_each_sign_per_cm3": {"300 K": 9.2e+17, "600 K": 1.1e+19, "900 K": 3.9e+19}, "fermi_level_below_the_valence_band_top_eV": {"300 K": [-0.08, -0.03, 0.04, 0.15], "600 K": [-0.14, -0.12, -0.03, 0.12], "900 K": [-0.19, -0.18, -0.11, 0.08]}, "conductivity_mass_in_electron_masses": {"300 K": [0.34, 0.34, 0.37, 0.5], "600 K": [0.48, 0.48, 0.5, 0.63], "900 K": [0.65, 0.65, 0.66, 0.78]}, "seebeck_mass_in_electron_masses": {"300 K": [1.6, 1.6, 1.9, 3.0], "600 K": [2.3, 2.3, 2.4, 2.5], "900 K": [2.3, 2.3, 2.3, 2.2]}, "highest_power_factor_over_relaxation_time_1e10_W_per_m_K2_s": {"300 K": 42, "600 K": 82, "900 K": 90}, "doping_at_that_power_factor_per_cm3": {"300 K": 7e+20, "600 K": 7e+20, "900 K": 8e+20}, "seebeck_coefficient_at_that_power_factor_microvolt_per_K": {"300 K": 100, "600 K": 160, "900 K": 174}, "gap_of_these_bands_eV": 0.1}, "structure": {"cell": {"a": 4.168, "c": 39.7}, "sites": [["Bi", "6c", 0, 0, 0.4265], ["Sn", "3a", 0, 0, 0], ["Se", "6c", 0, 0, 0.1318], ["Se", "6c", 0, 0, 0.2892]], "relaxed_in": "r²SCAN+rVV10", "starting_structure": "a calculated one, made by putting other elements into a structure from the Materials Project or the Crystallography Open Database and relaxing it with the learned potential PET-OMat"}, "ground_state": {"method": "r²SCAN+rVV10", "program": "dft", "energy_above_hull_meV_per_atom": 10, "magnetic_order": "none"}, "notes_on_the_results": {"notes": ["The undoped crystal's own electrons and holes change the coefficient by 10 μV/K or more up to 10¹⁹ per cm³ at 300 K, up to 10²⁰ at 600 K and up to 10²⁰ at 900 K, and the second set's often at heavier doping and lower temperature too. Those values hang on the gap, and on giving electrons and holes the same relaxation time. r²SCAN usually makes a gap too narrow. HSE06 gives these bands a gap of 0.20 eV.", "The bands have a gap of 0.10 eV, against a gap of 0.60 eV without spin–orbit coupling. A narrow gap or an overlap can change much with the method, and these results with it.", "The sums count the calculated bands' states within 1.2 eV of the band edges, with BoltzTraP2's limit on the Fermi function's argument (fd._FD_XMAX) set to 60. For the second set, our script finds the mean squared velocity at each energy in bins of 0.005 meV, on up to eight randomly shifted k-meshes.", "BoltzTraP2 interpolated the bands from 3,206 k-points that symmetry leaves distinct, and misses further points near the edges by about 1 meV. The crystal's lattice planes lie up to 13.2 Å apart, so each k-point near a band edge was put on a line of 16 across the zone, at right angles to those planes. As a check, the sums were repeated with lines of half as many, and with a Fourier series that is smoother from one line to the next, and on a coarser mesh of the interpolated bands, each time with other random shifts. That changes the given tables of Seebeck coefficients and conductivities by 1% or less, with a coefficient's size taken as at least 86 μV/K and at most 500.", "The undoped values hang on the gap, and the coefficient above all on the assumption that electrons and holes have the same relaxation time. At 300, 600 and 900 K the two sets disagree even in its sign, so the bands alone don't settle it."]}, "run_times": {"this_property": ["r²SCAN single point, 2 runs (7 atoms): 8 s (64 k-points) and 8 s (196 k-points) on 4 vCPUs (AMD EPYC).", "r²SCAN single point with band energies, 3 runs (7 atoms, 128 k-points): from 11 s (bands at 7 k-points) to 21 s (bands at 89 k-points) on 4 vCPUs (AMD EPYC), summing to 45 s.", "r²SCAN+SOC single point with band energies, 4 runs (7 atoms, 98 k-points): from 10 s (bands at 12 k-points) to 40 s (bands at 262 k-points) on 16 vCPUs (AMD EPYC), summing to 88 s.", "r²SCAN+SOC single point with band energies, 12 runs (7 atoms, 98 k-points): from 98 s to 5.8 min (both of those: bands at 231 k-points) on 4 vCPUs (Intel Xeon), summing to 52 min.", "BoltzTraP2, band interpolation and Boltzmann transport, 4 runs (7 atoms, 5 bands): from 41 s (1,614 irreducible k-points) to 99 s (3,206 irreducible k-points) on 4 vCPUs (Intel Xeon), summing to 5.1 min.", "Together these used 4.3 vCPU-hours."]}}